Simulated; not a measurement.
{"formula": "Ba2CuO2Br", "space_group": "R-3m", "property": "Seebeck coefficient against doping and temperature", "of": {"carriers": "electrons"}, "method": {"name": "Boltzmann equation at a constant relaxation time, on r²SCAN's bands with spin–orbit coupling and without rVV10", "program": "The DFT code and BoltzTraP2 26.3.1", "known_error": "In our only tests with gaps over 1 eV in r²SCAN, on three oxides and TiCoSb, whose gaps reach 2.2 eV, it fell short of all 14 measured coefficients, typically by a third. Our checks add no k-points between the lines that a note describes, so a value can occasionally be off by several times what they show, above all where many bands cross near an edge, as in a supercell."}, "notes": ["Each mass is that of one parabolic band with as many electrons and the same conductivity or Seebeck coefficient.", "The values without an axis are for grains of all orientations side by side.", "While one sign of carrier conducts, the coefficient depends on how the relaxation time changes with energy, and not on its length. The second set of values has scattering in proportion to the density of states, which in doped crystals missed measurements by more, nearly always falling short, and sometimes had the wrong sign.", "The highest power factor is sought among the dopings of 10¹⁷ to 10²¹ per cm³ that give the coefficient the carriers' own sign, and leave the Fermi level within 0.5 eV of the gap.", "Doping only moves the Fermi level in the static crystal's bands, which is crude at 10²¹ per cm³. Phonon drag and polarons are left out, and whether the crystal can be so doped or so heated isn't calculated.", "The remaining notes are on the crystal's structure and ground state.", "r²SCAN+rVV10 puts Cu's and Ag's filled d levels too high, so such a compound's gap is typically 0.8 to 1.5 eV too narrow, and can close."], "values": {"net_doping_per_cm3": [1e+18, 1e+19, 1e+20, 1e+21], "seebeck_coefficient_microvolt_per_K": {"300 K": [-604, -407, -217, -72], "600 K": [-695, -497, -302, -122], "900 K": [-739, -541, -343, -152]}, "seebeck_coefficient_with_scattering_by_density_of_states_microvolt_per_K": {"300 K": [-546, -349, -162, -51], "600 K": [-643, -445, -252, -92], "900 K": [-696, -498, -302, -121]}, "seebeck_coefficient_by_axis_microvolt_per_K": {"a": {"300 K": [-610, -412, -223, -77], "600 K": [-702, -504, -308, -126], "900 K": [-743, -545, -347, -154]}, "c": {"300 K": [-573, -375, -181, -11], "600 K": [-640, -441, -244, -64], "900 K": [-692, -494, -297, -123]}}, "conductivity_over_relaxation_time_1e18_per_ohm_m_s": {"300 K": [0.026, 0.26, 2.5, 20], "600 K": [0.022, 0.22, 2.2, 19], "900 K": [0.019, 0.19, 1.9, 17]}, "conductivity_over_relaxation_time_by_axis_1e18_per_ohm_m_s": {"a": {"300 K": [0.033, 0.33, 3.2, 29], "600 K": [0.03, 0.3, 2.9, 27], "900 K": [0.027, 0.27, 2.6, 24]}, "c": {"300 K": [0.012, 0.12, 1.1, 4.3], "600 K": [0.0069, 0.069, 0.65, 3.6], "900 K": [0.0047, 0.047, 0.45, 3.1]}}, "fermi_level_above_the_conduction_band_bottom_eV": {"300 K": [-0.12, -0.06, 0.01, 0.13], "600 K": [-0.29, -0.17, -0.05, 0.11], "900 K": [-0.49, -0.31, -0.13, 0.08]}, "conductivity_mass_in_electron_masses": {"300 K": [1.1, 1.1, 1.1, 1.4], "600 K": [1.3, 1.3, 1.3, 1.5], "900 K": [1.5, 1.5, 1.5, 1.6]}, "seebeck_mass_in_electron_masses": {"300 K": [2.4, 2.4, 2.4, 2.5], "600 K": [2.4, 2.4, 2.4, 2.3], "900 K": [2.2, 2.2, 2.2, 2.1]}, "highest_power_factor_over_relaxation_time_1e10_W_per_m_K2_s": {"300 K": 14, "600 K": 30, "900 K": 41}, "doping_at_that_power_factor_per_cm3": {"300 K": 3e+20, "600 K": 6e+20, "900 K": 7e+20}, "seebeck_coefficient_at_that_power_factor_microvolt_per_K": {"300 K": -139, "600 K": -161, "900 K": -177}, "gap_of_these_bands_eV": 2.53}, "structure": {"cell": {"a": 4.287, "c": 29.032}, "sites": [["Ba", "6c", 0, 0, 0.2484], ["Cu", "3a", 0, 0, 0], ["O", "6c", 0, 0, 0.0615], ["Br", "3b", 0, 0, 0.5]], "relaxed_in": "r²SCAN+rVV10", "starting_structure": "a measured one from the Crystallography Open Database"}, "ground_state": {"method": "r²SCAN+rVV10", "program": "dft", "energy_above_hull_meV_per_atom": 0, "magnetic_order": "none"}, "notes_on_the_results": {"notes": ["The bands have a gap of 2.53 eV, against a gap of 2.54 eV without spin–orbit coupling.", "Within 0.3 eV of their bottom, the conduction bands have minima at the zone-boundary point k = (0.5, 0, 0.5) (3 valleys) and at Γ (one valley, 0.29 eV higher). Here k is in the reciprocal axes of the conventional cell. Valleys with a barrier of under 15 meV between them count as one. Where two bands cross, the interpolation can make the crossing look like a valley.", "The sums count the calculated bands' states within 1.2 eV of the band edges, with BoltzTraP2's limit on the Fermi function's argument (fd._FD_XMAX) set to 60. For the second set, our script finds the mean squared velocity at each energy in bins of 0.005 meV, on up to eight randomly shifted k-meshes.", "BoltzTraP2 interpolated the bands from 586 k-points that symmetry leaves distinct, and misses further points near the edges by about 1 meV. The crystal's lattice planes lie up to 9.7 Å apart, so each k-point near a band edge was put on a line of 16 across the zone, at right angles to those planes. As a check, the sums were repeated with lines of half as many, and with a Fourier series that is smoother from one line to the next, each time with other random shifts. That changes the given tables of Seebeck coefficients and conductivities by 1% or less, with a coefficient's size taken as at least 86 μV/K and at most 500."]}, "run_times": {"this_property": ["r²SCAN single point, 2 runs (6 atoms): 7 s (64 k-points) and 11 s (338 k-points) on 4 vCPUs (AMD EPYC).", "r²SCAN single point with band energies, 2 runs (6 atoms, 64 k-points): 8 s (bands at 26 k-points) and 12 s (bands at 60 k-points) on 4 vCPUs (AMD EPYC).", "r²SCAN+SOC single point with band energies, 2 runs (6 atoms, 64 k-points): 6 s (bands at 42 k-points) and 21 s (bands at 88 k-points) on 16 vCPUs (Intel Xeon).", "r²SCAN+SOC single point with band energies, 2 runs (6 atoms, 64 k-points, bands at 245 k-points): 80 s each on 4 vCPUs (Intel Xeon).", "BoltzTraP2, band interpolation and Boltzmann transport, 3 runs (6 atoms, 5 bands): from 17 s to 26 s (both of those: 586 irreducible k-points) on 4 vCPUs (AMD EPYC), summing to 61 s.", "BoltzTraP2, band interpolation and search for valleys (6 atoms, 5 bands, 102 irreducible k-points): 3 s on 4 vCPUs (AMD EPYC).", "Together these used 25 vCPU-minutes."]}}